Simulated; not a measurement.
{"formula": "BaLuSi4N7", "space_group": "P6_3mc", "property": "relaxed structure and formation energy", "method": {"name": "r²SCAN", "program": "dft", "known_error": "On compounds other than oxides and halides in our tests, it missed measured formation enthalpies by 0.06 eV per atom and volumes by 1.6% on average. Its competing phases and elements may have used any of our builds. Put on one zero, their energies agreed within 0.13 meV per atom in nine of ten, but about one magnetic run in fifty ended in another state."}, "notes": ["A learned potential took the relaxation's first steps, and DFT finished it. No distortion of lower symmetry was looked for, except any that an order of spins or orbitals brings, so the crystal may be unstable against one.", "The hull is built from a list of measured and predicted phases of these elements, in the same method. Most of those were relaxed by a learned potential and then loosely by DFT, which in a few left the potential's cell as it was.", "A label such as Si1 counts that element's sites, in the structure's order.", "The formation energy is relative to bcc Ba, hcp Lu (ferromagnetic in r²SCAN, unlike the real metal; the moments lower that metal by about 25 meV per Lu atom), diamond Si and N₂ molecules.", "Our list of phases has no other structure of this formula, so none was compared.", "The gap in r²SCAN is typically 20 to 30% too narrow, by our tests."], "structure": {"cell": {"a": 6.017, "c": 9.796}, "sites": [["Ba", "2b", "1/3", "2/3", 0], ["Lu", "2b", "1/3", "2/3", 0.3738], ["Si", "2a", 0, 0, 0.4507], ["Si", "6c", 0.1741, 0.8259, 0.6837], ["N", "2a", 0, 0, 0.2593], ["N", "6c", 0.154, 0.846, 0.51], ["N", "6c", 0.4889, 0.5111, 0.7377]], "relaxed_in": "r²SCAN", "before_relaxation": {"source": "a guess, made by putting other elements into another crystal's structure, and relaxing or resizing it with learned potentials", "space_group": "P6_3mc", "cell": {"a": 6.007, "c": 9.764}, "sites": [["Ba", "2b", "1/3", "2/3", 0], ["Lu", "2b", "1/3", "2/3", 0.3735], ["Si", "2a", 0, 0, 0.4494], ["Si", "6c", 0.1742, 0.8258, 0.6833], ["N", "2a", 0, 0, 0.2582], ["N", "6c", 0.1539, 0.8461, 0.5093], ["N", "6c", 0.4888, 0.5112, 0.7378]]}}, "values": {"formation_energy_eV_per_atom": -1.491, "energy_above_hull_meV_per_atom": 0, "cohesive_energy_eV_per_atom": 6.0, "band_gap_eV": 3.57, "gap_is_direct": false, "least_direct_gap_eV": 3.73, "density_g_per_cm3": 5.65, "volume_Å3_per_atom": 11.81, "magnetic_order": "none", "dimensions_of_bonding": 3, "is_polar": true, "nearest_neighbours_Å": {"Si–N": 1.71, "Lu–N": 2.28, "Ba–N": 2.98}, "neighbours": {"Ba": "12 N (3 at 2.98, 6 at 3.01 and 3 at 3.04 Å) [BaN₁₂ anticuboctahedron]", "Lu": "6 N (3 at 2.28 and 3 at 2.30 Å) [LuN₆ octahedron]", "Si1": "4 N (3 at 1.71 and 1 at 1.88 Å) [SiN₄ tetrahedron]", "Si2": "4 N (1 at 1.71, 2 at 1.72 and 1 at 1.96 Å) [SiN₄ tetrahedron, uneven bonds, angles 105 to 111°]", "N1": "4 Si (1 at 1.88 and 3 at 1.96 Å)", "N2 and N3": "2 Si at 1.71 to 1.72 Å (113 to 117° apart), 1 Lu at 2.28 to 2.30 Å and 2 Ba at 2.98 to 3.04 Å"}, "shortest_distances_of_other_pairs_Å": {"Si–Si": 2.87, "Lu–Si": 3.46, "Ba–Si": 3.51, "Ba–Lu": 3.66}, "lowest_mixture_of_other_formulas": [{"formula": "BaSi7N10", "space_group": "Pc", "share_of_atoms": 0.462, "formation_energy_eV_per_atom": -1.343, "structure_is_from": "the Materials Project"}, {"formula": "Ba2Si5N8", "space_group": "Pmn2_1", "share_of_atoms": 0.385, "formation_energy_eV_per_atom": -1.373, "structure_is_from": "the Materials Project"}, {"formula": "LuN", "space_group": "Fm-3m", "share_of_atoms": 0.154, "formation_energy_eV_per_atom": -2.068, "structure_is_from": "the Materials Project"}], "energy_above_that_mixture_meV_per_atom": -25}, "notes_on_the_results": {"notes": ["Through its 12 N, Ba shares faces with 4 Lu, edges with 12 Si, and corners with 12 Ba. Through its 6 N, Lu shares faces with 4 Ba, and corners with 12 Si. Through its 4 N, each Si shares edges with 3 Ba, and corners with 3 Lu and 6 Si (Si–N–Si 107 to 117°).", "The relaxed crystal is itself among the listed phases, one built by analogy with a form of BaYSi₄N₇.", "No moments survive from a start with parallel spins.", "The band gap is indirect, from M to Γ. The least direct gap lies at Γ."]}, "run_times": {"relaxation_and_ground_state": ["The learned potential PET-MAD, first guess at the structure, which DFT may not use (26 atoms): 10 s on 4 vCPUs (Intel Xeon).", "r²SCAN single point, 2 runs (26 atoms): 28 s (48 k-points, spin-polarised) and 37 s (144 k-points) on 4 vCPUs (Intel Xeon).", "r²SCAN relaxation (26 atoms, 48 k-points, 6 steps): 9 s on 16 vCPUs (AMD EPYC).", "r²SCAN single point with band energies (26 atoms, 48 k-points, bands at 48 k-points): 13 s on 16 vCPUs (AMD EPYC).", "r²SCAN single point with band energies (26 atoms, 48 k-points, bands at 18 k-points): 23 s on 4 vCPUs (Intel Xeon).", "Together these used 12 vCPU-minutes."]}}